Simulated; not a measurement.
{"formula": "CsTlB2I8", "space_group": "R-3", "property": "orbital make-up of the electronic states", "method": {"name": "r²SCAN+rVV10, with Löwdin's projections of the states", "program": "our DFT code", "known_error": "In our tests on 61 crystals, our DFT code and VASP agreed within 0.05 eV on a centre and 1 point on a share nine times in ten, but another choice of orbitals often changes a share by 10 to 60% of itself, and typically moves a centre by 0.1 eV, or by 0.3 for an early metal's d and 0.7 for a metal's p."}, "notes": ["Our DFT code projects the states on free atoms' orbitals, made orthogonal by Löwdin's method, and our own script averages over energy, so counts and shares are approximate.", "A shell's centre is the mean energy of the middle 80% of its filled states, over all its element's atoms, and its marks are the means around their 10% and 90% points. Its count includes its share of the bonds, so a formally empty shell has one too.", "Energies are from the valence-band top, and states are counted down to −17 eV. A shell may have gaps between its marks, so its centre is a mean and needn't be a level. Weight in a distant band can pull a mark far out, and the centre too.", "The shares of the highest filled and the lowest empty state are means over any states that are degenerate with them. Those within 0.3 eV can differ, since a flatter band nearby can outweigh that state.", "The empty d shell of Cs isn't projected on, so the other atoms' shares take in part of that weight.", "These states are calculated without spin–orbit coupling, which would split Cs 5p, I 5p and Tl 6p.", "The remaining notes are on the crystal's structure and ground state.", "Without spin–orbit coupling, the gap in r²SCAN+rVV10 of a halide of Tl or Pb is typically about 10% too narrow.", "With spin–orbit coupling a gap in r²SCAN+rVV10 is usually too narrow, so it needn't be nearer the real one than the gap without."], "caution": "Some of these results are doubtful; see the notes after them.", "structure": {"cell": {"a": 7.205, "c": 31.322}, "sites": [["Cs", "3a", 0, 0, 0], ["Tl", "3b", 0, 0, 0.5], ["B", "6c", 0, 0, 0.2566], ["I", "6c", 0, 0, 0.3282], ["I", "18f", 0.0163, 0.3998, 0.4344]], "relaxed_in": "r²SCAN+rVV10", "starting_structure": "a calculated one from the Alexandria database"}, "values": {"filled_shells": {"Cs 5p": {"electrons_per_atom": 6.0, "centre_eV": -7.34, "lower_mark_eV": -7.4, "upper_mark_eV": -7.3}, "Tl 6s": {"electrons_per_atom": 2.0, "centre_eV": -4.03, "lower_mark_eV": -5.1, "upper_mark_eV": -0.5}, "Tl 6p": {"electrons_per_atom": 0.9, "centre_eV": null, "lower_mark_eV": null, "upper_mark_eV": -0.8}, "B 2p": {"electrons_per_atom": 2.3, "centre_eV": null, "lower_mark_eV": null, "upper_mark_eV": -2.6}, "I 5p": {"electrons_per_atom": 5.1, "centre_eV": -1.57, "lower_mark_eV": -4.2, "upper_mark_eV": -0.3}}, "shares_within_0.3_eV_of_the_valence_band_top_percent": {"I 5p": 95, "Tl 6s": 3, "B 2p": 1, "the rest": 1}, "shares_within_0.3_eV_of_the_conduction_band_bottom_percent": {"I 5p": 36, "Tl 6p": 16, "B 2p": 3, "the rest": 45}, "shares_of_the_highest_filled_state_percent": {"I 5p": 86, "Tl 6s": 11, "B 2p": 1, "the rest": 1}, "shares_of_the_lowest_empty_state_percent": {"I 5p": 30, "Tl 6p": 22, "B 2p": 1, "the rest": 47}}, "ground_state": {"method": "r²SCAN+rVV10", "program": "our DFT code", "energy_above_hull_meV_per_atom": 40, "magnetic_order": "none"}, "notes_on_the_results": {"notes": ["Part of Tl 6p lies far down, among the s bands, which pull its lower mark down to −12.2 eV, and can pull its centre too, which comes out at −3.31 eV, so neither is given as a value.", "Part of B 2p lies far down, among the s bands, which pull its lower mark down to −12.0 eV, and can pull its centre too, which comes out at −5.15 eV, so neither is given as a value.", "The highest energy at which Cs 5p holds most of the states is −7.30 eV, and the next band begins 0.60 eV above that.", "The rest of the states lies in shells that aren't named, such as most elements' outer s, or in no orbital, as between the atoms. At the conduction-band bottom it is so large that the named shells are a poor description. Most metals' empty p shells aren't projected on, so their neighbours' counts and shares take in part of that weight."]}, "run_times": {"this_property": ["Our DFT code, r²SCAN+rVV10 single point with density of states (12 atoms, 4×4×4 k-mesh, 9×9×9 k-mesh for the density of states): 87 s on 16 vCPUs (Intel Xeon)."]}}